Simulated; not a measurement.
{"formula": "MnMo6Se8", "space_group": "R-3", "property": "Bader charges", "method": {"name": "r²SCAN, with Bader's analysis of the density", "program": "our DFT code", "known_error": "In our tests on over 100 crystals, our DFT code's and VASP's mean charges of an element differed by 0.01 e in the median, and by about 0.3 e at most, in perchlorates, where our DFT code's match a calculation with all the electrons."}, "notes": ["A Bader charge is not an oxidation state: in a salt it's usually smaller, and in an alloy it also counts how the atoms share the space.", "Our own script averages the atoms' charges, and gives any maximum of the density on a bond between two like atoms of a non-metal or metalloid to those atoms.", "Electrons between the atoms, as in an electride, count as an atom's unless the density has a maximum there.", "The remaining notes are on the crystal's structure and ground state.", "Without a U, r²SCAN can turn an insulating sulfide or selenide with moments into a metal, as r²SCAN did GaV₄S₈ in our tests, though most such metals had no gap in HSE06 either.", "r²SCAN can give a metal moments that are too large, or that the real one lacks, and can choose the wrong order."], "caution": "The crystal's structure or ground state is in some doubt; see the notes after the results.", "values": {"mean_charges_e": {"Mn": 1.19, "Mo": 0.84, "Se": -0.78}, "mean_basin_volumes_Å3": {"Mn": 15.3, "Mo": 14.0, "Se": 26.1}}, "structure": {"cell": {"a": 9.745, "c": 11.237}, "sites": [["Mn", "3a", 0, 0, 0], ["Mo", "18f", 0.0181, 0.1667, 0.4014], ["Se", "6c", 0, 0, 0.2216], ["Se", "18f", 0.0054, 0.3815, 0.255]], "relaxed_in": "r²SCAN", "starting_structure": "a calculated one from the Alexandria database"}, "ground_state": {"method": "r²SCAN", "program": "our DFT code", "energy_above_hull_meV_per_atom": 40, "magnetic_order": "antiferromagnetic"}, "notes_on_the_results": {"notes": ["The remaining notes are on the crystal's structure and ground state.", "A non-collinear magnetic order, of which none was calculated, is likely to be lower.", "In its magnetic order, a distortion shifts atoms by up to 0.01 Å, which is averaged out in the structure that is given.", "The ground state's Fermi level lies about 0.4 eV below a gap of about 0.8 eV, with 4 holes between them for every 30 atoms."]}, "run_times": {"this_property": ["Our DFT code, r²SCAN single point with Bader charges (30 atoms, 160 k-points, spin-polarised): 10 min on 16 vCPUs (Intel Xeon)."]}}